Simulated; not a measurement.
{"formula": "Mg2MnRh5B2", "space_group": "P4/mbm", "property": "surface energy and work function", "of": {"face": "(0 0 1)", "terminations": ["Mg2MnB2, with 5 Rh at 1.45 Å beneath it as cut", "5 Rh, with Mg2MnB2 at 1.45 Å beneath it as cut"]}, "method": {"name": "r²SCAN on a slab", "program": "dft", "known_error": "In our r²SCAN tests on four faces of Fe and Ni, work functions were 0.25 to 1.0 eV too low, and Fe's mean surface energy matched measurement; other magnets' are untested."}, "notes": ["The slab was started in the crystal's magnetic order, and no other was tried at the face.", "The surface stress is rough: in our test on one face of a metal, it went from 0.8 to 1.9 N/m with the mesh and the thickness.", "The moments are sizes, for each element's outermost atoms, however deep those lie. Each is within a sphere whose radius is about 0.4 of its atom's shortest bond, so a change in that bond at the face changes the value by that alone.", "The cut breaks 22.7 Mg–Rh (2.76 to 2.91 Å), 13.6 Rh–B (2.13 to 2.21 Å), 11.3 Rh–Rh (2.91 Å), 9.1 Mn–Rh (2.60 Å), 4.5 Mg–Mg (2.91 Å) and 2.3 Mn–Mn (2.90 Å) bonds per nm², for the two new faces together.", "The slab's two sides differ, so its energy and stress are their means, and any pair of numbers is in the order of the terminations.", "The slab is bare and stoichiometric. A learned potential (PET-OMat) chose its cut and starting positions, from which r²SCAN relaxed it, with its middle held. A reconstruction may have been missed, and no other thickness was tried.", "The remaining notes are on the crystal's structure and ground state.", "r²SCAN can give a metal moments that are too large, or that the real one lacks, and can choose the wrong order."], "structure": {"cell": {"a": 9.391, "c": 2.908}, "sites": [["Mg", "4g", 0.177, 0.677, 0], ["Mn", "2a", 0, 0, 0], ["Rh", "2c", 0, 0.5, 0.5], ["Rh", "8j", 0.0706, 0.2182, 0.5], ["B", "4g", 0.3746, 0.8746, 0]], "relaxed_in": "r²SCAN", "starting_structure": "a calculated one from the Materials Cloud three-dimensional crystals database, as copied in the data set Massive Atomic Diversity", "slab": {"atoms": 80, "thickness_A": 11.6, "surface_cell": {"a": 9.39, "b": 9.39, "gamma": 90.0}}}, "values": {"mean_surface_energy_J_per_m2": 2.38, "work_function_eV": [2.99, 4.18], "mean_tensile_surface_stress_averaged_over_directions_N_per_m": 1.6, "outer_atoms_move_out_from_slab_middle_A": [{"B": -0.19, "Mg": -0.08, "Mn": 0.1}, {"Rh": -0.12}], "moment_within_spheres_of_topmost_atoms_μB": [{"Mn": 4.25}, {"Mn": 3.57}], "their_moment_within_spheres_in_the_crystal_μB": [{"Mn": 3.82}, {"Mn": 3.82}]}, "ground_state": {"method": "r²SCAN", "program": "dft", "energy_above_hull_meV_per_atom": 0, "magnetic_order": "antiferromagnetic"}, "notes_on_the_results": {"notes": ["Another cut of this face gives 2.51 J/m², as the mean of its two sides."]}, "run_times": {"this_property": ["The learned potential PET-OMat, first guess at the structure, which DFT may not use (80 atoms): 10 s on 4 vCPUs (AMD EPYC).", "The learned potential PET-OMat, screening and relaxations of candidate slabs (at most 96 atoms, 1 face): 48 s on 16 vCPUs (AMD EPYC).", "r²SCAN relaxation in a fixed cell, 2 runs (80 atoms, 16 k-points, spin-polarised, cell with vacuum): 1.7 min (5 steps) and 2.1 min (4 steps) on 16 vCPUs (AMD EPYC).", "r²SCAN single point, 3 runs (80 atoms, spin-polarised): from 2.7 min (36 k-points, cell with vacuum) to 4.0 min (6×6×6 k-mesh) on 16 vCPUs (AMD EPYC), summing to 10 min.", "Together these used 4.0 vCPU-hours.", "These runs were for 2 cuts of its faces together."]}}